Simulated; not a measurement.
{"series": "Core levels after adsorption of SiMe3Cl on Ru(0001)", "what_changes": "how the surface is ended", "about": "These values are gathered from the members' own records, and the series may have further members that aren't given here. A pair of members is compared in the methods that have both. The methods disagree on it if two put it in opposite orders, each by more than any stated margin, and it's otherwise too close to tell if one is within that margin. Signs are counted likewise. A percentage is null where the mean size is within the margin. Agreement between methods doesn't show that they're right.", "quantities": [{"quantity": "Si 2p3/2 binding energy from the Fermi level, in eV", "methods_and_checks": ["Plane-wave PAW DFT in VASP 6.6.1, as the difference of total energies with and without a core hole, corrected on a surface for the hole's periodic images. Each functional takes the same structure, which r²SCAN+rVV10 in our DFT code relaxed, mostly from a learned potential's proposal. Each element's binding energies are tied to one measured line, so the functionals' agreement on their size shows little, and it's their changes between members that test them. The runs have a frozen core, and on our test molecules r²SCAN's 2p shifts of Al, Si, P and S were on average 6 to 7% larger than all-electron PySCF's, by up to 0.6 eV, and some metals' were off by as large a share or more. A small shift whose initial- and final-state parts nearly cancel can be off by a larger one. A member with unlike atoms of an element gives the sort that its note names. Unless the quantity names an element, that atom can be of another element from one member to the next, as the one that binds comes first. Outside metals each face has its own zero, its vacuum level, so a change of binding energy between faces includes that of their potentials, and spectra wouldn't show it as it stands. Members can differ in their site and coverage, and their own records have the known errors."], "members": [{"member": "bare Ru(0001)", "note": "2p3/2 of Si in SiMe3Cl, bonded to 3 C and Cl; its sort is unchecked against measurements", "r²SCAN": 101.3, "RPBE": 101.2, "PBEsol": 101.11}, {"member": "Ru(0001), with a quarter layer of O in hcp hollows (2×2)", "note": "2p3/2 of Si in SiMe3Cl, bonded to 3 C and Cl; its sort is unchecked against measurements", "r²SCAN": 101.22, "RPBE": 101.16, "PBEsol": 101.08}], "agreement": {"margin": 0.1, "all methods": {"on_each_member's_sign": {"agree": 2, "disagree": 0}, "on_each_pair's_order": {"agree": 0, "disagree": 0, "too_close_to_tell": 1}}, "RPBE against r²SCAN": {"on_each_member's_sign": {"agree": 2, "disagree": 0}, "on_each_pair's_order": {"agree": 0, "disagree": 0, "too_close_to_tell": 1}, "mean_difference": -0.08, "mean_absolute_difference_as_percent_of_the_mean_size": 0.1, "mean_absolute_difference_in_changes_between_members_as_percent_of_their_mean_size": null}, "PBEsol against r²SCAN": {"on_each_member's_sign": {"agree": 2, "disagree": 0}, "on_each_pair's_order": {"agree": 0, "disagree": 0, "too_close_to_tell": 1}, "mean_difference": -0.165, "mean_absolute_difference_as_percent_of_the_mean_size": 0.2, "mean_absolute_difference_in_changes_between_members_as_percent_of_their_mean_size": null}}}, {"quantity": "shift from free SiMe3Cl's Si bonded to 3 C and Cl, in eV", "methods_and_checks": ["Plane-wave PAW DFT in VASP 6.6.1, as the difference of total energies with and without a core hole, corrected on a surface for the hole's periodic images. Each functional takes the same structure, which r²SCAN+rVV10 in our DFT code relaxed, mostly from a learned potential's proposal. Each element's binding energies are tied to one measured line, so the functionals' agreement on their size shows little, and it's their changes between members that test them. The runs have a frozen core, and on our test molecules r²SCAN's 2p shifts of Al, Si, P and S were on average 6 to 7% larger than all-electron PySCF's, by up to 0.6 eV, and some metals' were off by as large a share or more. A small shift whose initial- and final-state parts nearly cancel can be off by a larger one. A member with unlike atoms of an element gives the sort that its note names. Unless the quantity names an element, that atom can be of another element from one member to the next, as the one that binds comes first. Outside metals each face has its own zero, its vacuum level, so a change of binding energy between faces includes that of their potentials, and spectra wouldn't show it as it stands. Members can differ in their site and coverage, and their own records have the known errors."], "members": [{"member": "bare Ru(0001)", "note": "2p3/2 of Si in SiMe3Cl, bonded to 3 C and Cl; counted from free SiMe3Cl's Si bonded to 3 C and Cl; its sort is unchecked against measurements", "r²SCAN": -0.56, "RPBE": -0.74, "PBEsol": -0.61}, {"member": "Ru(0001), with a quarter layer of O in hcp hollows (2×2)", "note": "2p3/2 of Si in SiMe3Cl, bonded to 3 C and Cl; counted from free SiMe3Cl's Si bonded to 3 C and Cl; its sort is unchecked against measurements", "r²SCAN": -0.49, "RPBE": -0.62, "PBEsol": -0.51}], "agreement": {"margin": 0.1, "all methods": {"on_each_member's_sign": {"agree": 2, "disagree": 0}, "on_each_pair's_order": {"agree": 0, "disagree": 0, "too_close_to_tell": 1}}, "RPBE against r²SCAN": {"on_each_member's_sign": {"agree": 2, "disagree": 0}, "on_each_pair's_order": {"agree": 0, "disagree": 0, "too_close_to_tell": 1}, "mean_difference": -0.155, "mean_absolute_difference_as_percent_of_the_mean_size": 29.5, "mean_absolute_difference_in_changes_between_members_as_percent_of_their_mean_size": null}, "PBEsol against r²SCAN": {"on_each_member's_sign": {"agree": 2, "disagree": 0}, "on_each_pair's_order": {"agree": 0, "disagree": 0, "too_close_to_tell": 1}, "mean_difference": -0.035, "mean_absolute_difference_as_percent_of_the_mean_size": 6.7, "mean_absolute_difference_in_changes_between_members_as_percent_of_their_mean_size": null}}}, {"quantity": "Cl 2p3/2 binding energy from the Fermi level, in eV", "methods_and_checks": ["Plane-wave PAW DFT in VASP 6.6.1, as the difference of total energies with and without a core hole, corrected on a surface for the hole's periodic images. Each functional takes the same structure, which r²SCAN+rVV10 in our DFT code relaxed, mostly from a learned potential's proposal. Each element's binding energies are tied to one measured line, so the functionals' agreement on their size shows little, and it's their changes between members that test them. The runs have a frozen core, and on our test molecules r²SCAN's 2p shifts of Al, Si, P and S were on average 6 to 7% larger than all-electron PySCF's, by up to 0.6 eV, and some metals' were off by as large a share or more. A small shift whose initial- and final-state parts nearly cancel can be off by a larger one. A member with unlike atoms of an element gives the sort that its note names. Unless the quantity names an element, that atom can be of another element from one member to the next, as the one that binds comes first. Outside metals each face has its own zero, its vacuum level, so a change of binding energy between faces includes that of their potentials, and spectra wouldn't show it as it stands. Members can differ in their site and coverage, and their own records have the known errors."], "members": [{"member": "bare Ru(0001)", "note": "2p3/2 of Cl in SiMe3Cl, bonded to Si, and to Ru of the surface; its sort is unchecked against measurements", "r²SCAN": 199.77, "RPBE": 199.74, "PBEsol": 199.65}, {"member": "Ru(0001), with a quarter layer of O in hcp hollows (2×2)", "note": "2p3/2 of Cl in SiMe3Cl, bonded to Si, and to Ru of the surface; its sort is unchecked against measurements", "r²SCAN": 199.59, "RPBE": 199.59, "PBEsol": 199.53}], "agreement": {"margin": 0.1, "all methods": {"on_each_member's_sign": {"agree": 2, "disagree": 0}, "on_each_pair's_order": {"agree": 1, "disagree": 0}}, "RPBE against r²SCAN": {"on_each_member's_sign": {"agree": 2, "disagree": 0}, "on_each_pair's_order": {"agree": 1, "disagree": 0}, "mean_difference": -0.015, "mean_absolute_difference_as_percent_of_the_mean_size": 0.0, "mean_absolute_difference_in_changes_between_members_as_percent_of_their_mean_size": 16.7}, "PBEsol against r²SCAN": {"on_each_member's_sign": {"agree": 2, "disagree": 0}, "on_each_pair's_order": {"agree": 1, "disagree": 0}, "mean_difference": -0.09, "mean_absolute_difference_as_percent_of_the_mean_size": 0.0, "mean_absolute_difference_in_changes_between_members_as_percent_of_their_mean_size": 33.3}}}, {"quantity": "shift from free SiMe3Cl's Cl bonded to Si, in eV", "methods_and_checks": ["Plane-wave PAW DFT in VASP 6.6.1, as the difference of total energies with and without a core hole, corrected on a surface for the hole's periodic images. Each functional takes the same structure, which r²SCAN+rVV10 in our DFT code relaxed, mostly from a learned potential's proposal. Each element's binding energies are tied to one measured line, so the functionals' agreement on their size shows little, and it's their changes between members that test them. The runs have a frozen core, and on our test molecules r²SCAN's 2p shifts of Al, Si, P and S were on average 6 to 7% larger than all-electron PySCF's, by up to 0.6 eV, and some metals' were off by as large a share or more. A small shift whose initial- and final-state parts nearly cancel can be off by a larger one. A member with unlike atoms of an element gives the sort that its note names. Unless the quantity names an element, that atom can be of another element from one member to the next, as the one that binds comes first. Outside metals each face has its own zero, its vacuum level, so a change of binding energy between faces includes that of their potentials, and spectra wouldn't show it as it stands. Members can differ in their site and coverage, and their own records have the known errors."], "members": [{"member": "bare Ru(0001)", "note": "2p3/2 of Cl in SiMe3Cl, bonded to Si, and to Ru of the surface; counted from free SiMe3Cl's Cl bonded to Si; its sort is unchecked against measurements", "r²SCAN": -0.5, "RPBE": -0.66, "PBEsol": -0.5}, {"member": "Ru(0001), with a quarter layer of O in hcp hollows (2×2)", "note": "2p3/2 of Cl in SiMe3Cl, bonded to Si, and to Ru of the surface; counted from free SiMe3Cl's Cl bonded to Si; its sort is unchecked against measurements", "r²SCAN": -0.52, "RPBE": -0.65, "PBEsol": -0.49}], "agreement": {"margin": 0.1, "all methods": {"on_each_member's_sign": {"agree": 2, "disagree": 0}, "on_each_pair's_order": {"agree": 0, "disagree": 0, "too_close_to_tell": 1}}, "RPBE against r²SCAN": {"on_each_member's_sign": {"agree": 2, "disagree": 0}, "on_each_pair's_order": {"agree": 0, "disagree": 0, "too_close_to_tell": 1}, "mean_difference": -0.145, "mean_absolute_difference_as_percent_of_the_mean_size": 28.4, "mean_absolute_difference_in_changes_between_members_as_percent_of_their_mean_size": null}, "PBEsol against r²SCAN": {"on_each_member's_sign": {"agree": 2, "disagree": 0}, "on_each_pair's_order": {"agree": 0, "disagree": 0, "too_close_to_tell": 1}, "mean_difference": 0.015, "mean_absolute_difference_as_percent_of_the_mean_size": 2.9, "mean_absolute_difference_in_changes_between_members_as_percent_of_their_mean_size": null}}}, {"quantity": "C 1s binding energy from the Fermi level, in eV", "methods_and_checks": ["Plane-wave PAW DFT in VASP 6.6.1, as the difference of total energies with and without a core hole, corrected on a surface for the hole's periodic images. Each functional takes the same structure, which r²SCAN+rVV10 in our DFT code relaxed, mostly from a learned potential's proposal. Each element's binding energies are tied to one measured line, so the functionals' agreement on their size shows little, and it's their changes between members that test them. The runs have a frozen core, and on our test molecules r²SCAN's 2p shifts of Al, Si, P and S were on average 6 to 7% larger than all-electron PySCF's, by up to 0.6 eV, and some metals' were off by as large a share or more. A small shift whose initial- and final-state parts nearly cancel can be off by a larger one. A member with unlike atoms of an element gives the sort that its note names. Unless the quantity names an element, that atom can be of another element from one member to the next, as the one that binds comes first. Outside metals each face has its own zero, its vacuum level, so a change of binding energy between faces includes that of their potentials, and spectra wouldn't show it as it stands. Members can differ in their site and coverage, and their own records have the known errors."], "members": [{"member": "bare Ru(0001)", "note": "1s of C in SiMe3Cl, bonded to 3 H and Si; its sort is unchecked against measurements", "r²SCAN": 284.23, "RPBE": 284.25, "PBEsol": 284.13}, {"member": "Ru(0001), with a quarter layer of O in hcp hollows (2×2)", "note": "1s of C in SiMe3Cl, bonded to 3 H and Si; its own record has a doubt; its sort is unchecked against measurements. With a hole in every cell the work function is under 2 eV, so the species probably draws too many electrons.", "r²SCAN": 284.39, "RPBE": 284.49, "PBEsol": 284.34}], "agreement": {"margin": 0.1, "all methods": {"on_each_member's_sign": {"agree": 2, "disagree": 0}, "on_each_pair's_order": {"agree": 1, "disagree": 0}}, "RPBE against r²SCAN": {"on_each_member's_sign": {"agree": 2, "disagree": 0}, "on_each_pair's_order": {"agree": 1, "disagree": 0}, "mean_difference": 0.06, "mean_absolute_difference_as_percent_of_the_mean_size": 0.0, "mean_absolute_difference_in_changes_between_members_as_percent_of_their_mean_size": 50.0}, "PBEsol against r²SCAN": {"on_each_member's_sign": {"agree": 2, "disagree": 0}, "on_each_pair's_order": {"agree": 1, "disagree": 0}, "mean_difference": -0.075, "mean_absolute_difference_as_percent_of_the_mean_size": 0.0, "mean_absolute_difference_in_changes_between_members_as_percent_of_their_mean_size": 31.3}}}, {"quantity": "shift from free SiMe3Cl's C bonded to 3 H and Si, in eV", "methods_and_checks": ["Plane-wave PAW DFT in VASP 6.6.1, as the difference of total energies with and without a core hole, corrected on a surface for the hole's periodic images. Each functional takes the same structure, which r²SCAN+rVV10 in our DFT code relaxed, mostly from a learned potential's proposal. Each element's binding energies are tied to one measured line, so the functionals' agreement on their size shows little, and it's their changes between members that test them. The runs have a frozen core, and on our test molecules r²SCAN's 2p shifts of Al, Si, P and S were on average 6 to 7% larger than all-electron PySCF's, by up to 0.6 eV, and some metals' were off by as large a share or more. A small shift whose initial- and final-state parts nearly cancel can be off by a larger one. A member with unlike atoms of an element gives the sort that its note names. Unless the quantity names an element, that atom can be of another element from one member to the next, as the one that binds comes first. Outside metals each face has its own zero, its vacuum level, so a change of binding energy between faces includes that of their potentials, and spectra wouldn't show it as it stands. Members can differ in their site and coverage, and their own records have the known errors."], "members": [{"member": "bare Ru(0001)", "note": "1s of C in SiMe3Cl, bonded to 3 H and Si; counted from free SiMe3Cl's C bonded to 3 H and Si; its sort is unchecked against measurements", "r²SCAN": -0.87, "RPBE": -0.99, "PBEsol": -0.89}, {"member": "Ru(0001), with a quarter layer of O in hcp hollows (2×2)", "note": "1s of C in SiMe3Cl, bonded to 3 H and Si; counted from free SiMe3Cl's C bonded to 3 H and Si; its own record has a doubt; its sort is unchecked against measurements. With a hole in every cell the work function is under 2 eV, so the species probably draws too many electrons.", "r²SCAN": -0.54, "RPBE": -0.6, "PBEsol": -0.55}], "agreement": {"margin": 0.1, "all methods": {"on_each_member's_sign": {"agree": 2, "disagree": 0}, "on_each_pair's_order": {"agree": 1, "disagree": 0}}, "RPBE against r²SCAN": {"on_each_member's_sign": {"agree": 2, "disagree": 0}, "on_each_pair's_order": {"agree": 1, "disagree": 0}, "mean_difference": -0.09, "mean_absolute_difference_as_percent_of_the_mean_size": 12.8, "mean_absolute_difference_in_changes_between_members_as_percent_of_their_mean_size": 18.2}, "PBEsol against r²SCAN": {"on_each_member's_sign": {"agree": 2, "disagree": 0}, "on_each_pair's_order": {"agree": 1, "disagree": 0}, "mean_difference": -0.015, "mean_absolute_difference_as_percent_of_the_mean_size": 2.1, "mean_absolute_difference_in_changes_between_members_as_percent_of_their_mean_size": 3.0}}}, {"quantity": "shift from the substrate's own line, of a surface atom that the species has changed, in eV", "methods_and_checks": ["Plane-wave PAW DFT in VASP 6.6.1, as the difference of total energies with and without a core hole, corrected on a surface for the hole's periodic images. Each functional takes the same structure, which r²SCAN+rVV10 in our DFT code relaxed, mostly from a learned potential's proposal. Each element's binding energies are tied to one measured line, so the functionals' agreement on their size shows little, and it's their changes between members that test them. The runs have a frozen core, and on our test molecules r²SCAN's 2p shifts of Al, Si, P and S were on average 6 to 7% larger than all-electron PySCF's, by up to 0.6 eV, and some metals' were off by as large a share or more. A small shift whose initial- and final-state parts nearly cancel can be off by a larger one. A member with unlike atoms of an element gives the sort that its note names. Unless the quantity names an element, that atom can be of another element from one member to the next, as the one that binds comes first. Outside metals each face has its own zero, its vacuum level, so a change of binding energy between faces includes that of their potentials, and spectra wouldn't show it as it stands. Members can differ in their site and coverage, and their own records have the known errors."], "members": [{"member": "bare Ru(0001)", "note": "3d5/2 of surface Ru bonded to 9 Ru, and to Cl of the species; its sort is unchecked against measurements", "r²SCAN": -0.28, "RPBE": -0.27, "PBEsol": -0.23}, {"member": "Ru(0001), with a quarter layer of O in hcp hollows (2×2)", "note": "3d5/2 of surface Ru bonded to 9 Ru, and to Cl of the species; its sort is unchecked against measurements", "r²SCAN": -0.39, "RPBE": -0.37, "PBEsol": -0.33}], "agreement": {"margin": 0.1, "all methods": {"on_each_member's_sign": {"agree": 2, "disagree": 0}, "on_each_pair's_order": {"agree": 0, "disagree": 0, "too_close_to_tell": 1}}, "RPBE against r²SCAN": {"on_each_member's_sign": {"agree": 2, "disagree": 0}, "on_each_pair's_order": {"agree": 0, "disagree": 0, "too_close_to_tell": 1}, "mean_difference": 0.015, "mean_absolute_difference_as_percent_of_the_mean_size": 4.5, "mean_absolute_difference_in_changes_between_members_as_percent_of_their_mean_size": 9.1}, "PBEsol against r²SCAN": {"on_each_member's_sign": {"agree": 2, "disagree": 0}, "on_each_pair's_order": {"agree": 0, "disagree": 0, "too_close_to_tell": 1}, "mean_difference": 0.055, "mean_absolute_difference_as_percent_of_the_mean_size": 16.4, "mean_absolute_difference_in_changes_between_members_as_percent_of_their_mean_size": 9.1}}}]}